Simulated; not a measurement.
{"formula": "ZrPtCu", "space_group": "I4mm", "property": "Bader charges", "method": {"name": "r²SCAN, with Bader's analysis of the density", "program": "our DFT code", "known_error": "In our tests on over 100 crystals, our DFT code's and VASP's mean charges of an element differed by 0.01 e in the median, and by about 0.3 e at most, in perchlorates, where our DFT code's match a calculation with all the electrons."}, "notes": ["A Bader charge is not an oxidation state: in a salt it's usually smaller, and in an alloy it also counts how the atoms share the space.", "Our own script averages the atoms' charges, and gives any maximum of the density on a bond between two like atoms of a non-metal or metalloid to those atoms.", "Electrons between the atoms, as in an electride, count as an atom's unless the density has a maximum there.", "The values leave out spin–orbit coupling."], "values": {"mean_charges_e": {"Zr": 1.76, "Pt": -1.43, "Cu": -0.32}, "mean_basin_volumes_Å3": {"Zr": 12.8, "Pt": 22.2, "Cu": 14.4}}, "structure": {"cell": {"a": 3.445, "c": 8.33}, "sites": [["Zr", "2a", 0, 0, 0], ["Pt", "2a", 0, 0, 0.3392], ["Cu", "2a", 0, 0, 0.6724]], "relaxed_in": "r²SCAN", "starting_structure": "a calculated one from the Alexandria database"}, "ground_state": {"method": "r²SCAN", "program": "our DFT code", "energy_above_hull_meV_per_atom": 73, "magnetic_order": "none"}, "run_times": {"this_property": ["Our DFT code, r²SCAN single point with Bader charges (3 atoms, 4,608 k-points): 24 s on 4 vCPUs (AMD EPYC)."]}}